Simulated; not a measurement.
{"property": "core-level binding energies and their shifts (XPS)", "surface": "bare β-Ga₂O₃(010)", "species": "What this step leaves on the surface.", "step": "Dissociative adsorption, on bare β-Ga₂O₃(010): H₂ dissociates at a bond to H", "equation": "H₂ → H* + H*", "notation": "A star marks what is bound to the surface.", "molecules": ["H₂, hydrogen"], "structure_from": "r²SCAN+rVV10 in our DFT code relaxed it, after a search with a learned potential. Nothing here shows that the step occurs, and the product may have lower forms.", "series": ["Core levels after a step on several surfaces: H₂ dissociates at a bond to H, changing the surface", "Core levels after a step on bare β-Ga₂O₃(010): HY dissociates at a bond to H, changing the molecule HY"], "slab": "The slab was cut from the bulk crystal, with 6 planes, of which the lowest 2 are held. Its back is bare and relaxed. Here its cell has 48 Ga, 72 O and 2 H in all, on 1.37 nm², which makes 0.73 of the added species per nm². The clean face is metastable, as a rearranged form of a slab of 120 atoms lies about 1.2 eV lower in r²SCAN+rVV10.", "definition": "A binding energy is the energy that takes one electron out of that atom's core shell, with the other electrons relaxed and the nuclei held, as in the main line of an X-ray photoelectron spectrum (XPS). It counts from the clean face's vacuum level, with the substrate's own lines held where they are on the clean face, as spectra are aligned in practice. A measured spectrum counts from the sample's Fermi level, and so lies several eV lower, so it's the distances between the lines here, the substrate's included, that compare with one. A shift is this line less the other, so that a positive one is a higher binding energy. Its initial-state part is the change in the depth of the shell's Kohn–Sham level without a hole, and its final-state part is the rest, which is negative where the hole is better screened. Satellites, multiplets and vibrations are left out.", "method": "Plane-wave PAW DFT in VASP 6.6.1, in r²SCAN, HSE06 and PBEsol, all on that one structure, with a cutoff of 450 eV, real-space projectors, Gaussian smearing of 0.05 eV, the Γ point, and the Coulomb kernel cut off across the vacuum. The PAW files are Ga_d, O and H. Each energy is the difference of two self-consistent total energies, with and without the hole (ΔSCF). The hole is spherical and has no spin, and the rest of the core is frozen. The runs have no spin. The electron leaves the slab. Our own classical correction turns the thin slab, with a hole in every cell, into a thick solid with one hole. It treats the hole as a charge in a layered dielectric (after Komsa and Pasquarello, Phys. Rev. Lett. 110, 095505, 2013), whose permittivity is the slab's own answer to a field in r²SCAN. With a hole the bands' fillings are held, with few or no empty bands, so VASP's warnings of too few bands and of their order are expected. The energy is minimised until a step gains under 3 meV, or for at most 16 steps (twice, if those still gain over 30), in PBEsol from the ground state's orbitals, and then in each other functional from the last one's. That aims at the state which grows out of the ground state, though where the hole pulls an empty level down, electrons can drift into it. Charges are Bader's, from critic2, and count the hole's own. They're only a rough guide to a shift, since a hole makes its atom's basin swell, and the border between two atoms of one element moves easily. So a species' gain of Bader electrons overstates what the hole draws from the slab, most of all where its atom is bonded to the surface. A bond here is a distance within about 0.4 Å of the sum of two covalent radii.", "scale": "The calculation gives only differences, so each functional is made to match one measured line of each element, which no shift depends on: Ga 2p3/2 at 1116.4 eV from the Fermi level in gallium (as given by the X-Ray Data Booklet), with HSE06 made to match r²SCAN on GaMe3 gas instead; O 1s at 539.9 eV in H2O gas (as given by Ozaki et al., 2016). ", "known_errors": "Our lab check was on OH, water and small molecules on oxides, half of them on TiO₂. r²SCAN missed 14 measured shifts between two lines of one element in one sample by 0.30 eV on average, or 11% of their mean size (HSE06 by 0.31 eV and PBEsol by 0.29 eV), and by 1.1 at most, and had the right sign in 14 of the 14 of 0.2 eV or more. It missed 4 distances between lines of unlike elements by 0.34 eV on average, or 0.16% (HSE06 by 0.26 eV and PBEsol by 0.53 eV), and by 0.5 at most. That met our own marks. It had no case like this one, with such a species on this sort of substrate, so these values' errors may be larger. The scale of Ga is set in a metallic crystal, and carries over to other materials less well. On such scales r²SCAN's binding energies of gases were off from measurements by -0.1 to +0.1 eV for Sn, -1.2 to -0.3 eV for Ti, -1.1 to -0.3 eV for Cr, +0.3 to +0.4 eV for Fe and +0.2 to +0.9 eV for Co (at most 0.3%), and no other element was tested. A distance between such a line and another element's has that error too, and shifts between like compounds should be surer. On the molecules by which we chose the PAW files, r²SCAN's shifts differed on average from those of all-electron PySCF, whose whole core relaxes, by 0.04 eV for Ga (2%; 4 molecules; 0.29 eV in the final-state part alone) and 0.03 eV for O (2%; 8 molecules; 0.05 eV in the final-state part alone). In tests on a few insulators and semiconductors, a line moved by 0.03 eV on average and 0.16 at most with the holes twice as far apart, at the same coverage (21 holes, in PBEsol); by 0.03 eV on average and 0.10 at most with a thicker slab (9 holes, in PBEsol); by 0.01 eV on average and 0.08 at most with a finer k-mesh (15 holes, in PBEsol); by 0.03 eV on average and 0.13 at most with a cutoff of 600 eV and exact projectors (9 holes, in r²SCAN). Between our thin slabs of one compound, the distance of the substrate's own lines from each other varies by up to about 0.4 eV (0.7 in SrTiO₃). No shift of a surface species from a free molecule was checked against measurements, and such a one also has the error of the face's vacuum level. The lines are for this coverage, and include the field of the species in the other cells. In three PBEsol tests outside metals, a quarter of the coverage moved a line by 0.14 to 0.37 eV, or 14 to 27% of the species' change to the vacuum level. A line also depends on its structure: bonds 0.02 Å shorter moved one molecule's Hf 4f by 0.22 eV.", "substrate": {"about": "Its own lines are of a hole on one atom near the clean slab's middle, which is only 4 Å under its outermost atoms, moved by their initial-state shifts to the mean of that element's atoms there.", "binding_energy_eV": {"Ga 2p3/2": {"r²SCAN": 1123.11, "HSE06": 1123.21, "PBEsol": 1122.89}, "O 1s": {"r²SCAN": 536.34, "HSE06": 536.29, "PBEsol": 536.42}}, "standard_deviation_of_those_atoms'_levels_in_r²SCAN_eV": {"Ga": 0.11, "O": 0.21}, "electronic_permittivity_in_the_slab's_middle_in_r²SCAN": 3.9, "change_of_the_vacuum_level_from_the_clean_face's_in_r²SCAN_eV": -0.2}, "lines": [{"line": "Ga 2p3/2", "atom": "Ga1", "which_is": "surface Ga bonded to H and 3 O", "atoms_like_it_with_itself": 1, "bond_lengths_ang": {"H": [1.53], "O": [1.86, 1.87, 1.93]}, "height_over_the_clean_face's_outermost_heavy_atom_ang": 0.1, "binding_energy_eV": {"r²SCAN": 1123.2, "HSE06": 1123.23, "PBEsol": 1123.03}, "shifts": [{"from": "the substrate's own line", "eV": {"r²SCAN": 0.09, "HSE06": 0.02, "PBEsol": 0.14}, "initial-state_part_in_r²SCAN_eV": 0.07, "final-state_part_in_r²SCAN_eV": 0.02}], "in_r²SCAN": {"bader_charge_without_and_with_the_hole_e": [1.64, 2.02], "correction_for_the_hole's_images_already_included_eV": 2.18}}, {"line": "O 1s", "atom": "O2", "which_is": "surface O bonded to H and 2 Ga", "atoms_like_it_with_itself": 1, "bond_lengths_ang": {"H": [0.96], "Ga": [1.93, 1.95]}, "height_over_the_clean_face's_outermost_heavy_atom_ang": -0.1, "binding_energy_eV": {"r²SCAN": 538.16, "HSE06": 538.12, "PBEsol": 538.12}, "shifts": [{"from": "the substrate's own line", "eV": {"r²SCAN": 1.82, "HSE06": 1.83, "PBEsol": 1.69}, "initial-state_part_in_r²SCAN_eV": 0.92, "final-state_part_in_r²SCAN_eV": 0.9}], "in_r²SCAN": {"bader_charge_without_and_with_the_hole_e": [-1.33, -0.82], "correction_for_the_hole's_images_already_included_eV": 2.16}}], "agreement_of_the_functionals": {"shifts_whose_sign_they_agree_on": 1, "shifts_whose_sign_they_disagree_on": 0, "other_shifts_within_0.1_eV_of_zero_in_one_or_more": 1, "their_mean_span": "0.13 eV, or 13% of the shifts' mean size"}, "clean_face's_top_atoms'_binding_energies_in_r²SCAN_eV": ["O bonded to 2 Ga, 0.0 Å deep: 535.48", "Ga bonded to 3 O, 0.4 Å deep: 1123.61", "O bonded to 3 Ga, 0.0 Å deep: 536.66", "Ga bonded to 4 O, 0.4 Å deep: 1123.31", "Ga bonded to 6 O, 1.5 Å deep: 1123.10", "O bonded to 4 Ga, 1.7 Å deep: 536.50", "Ga bonded to 4 O, 1.5 Å deep: 1122.93", "O bonded to 3 Ga, 1.7 Å deep: 536.18"], "structure": {"about": "In Å, with z along the outward normal. The atoms with lines are numbered, and the rest of the species and the slab's nearest atoms follow.", "cell_ang": [[11.595, 0.0, 0.0], [-2.913, 11.854, 0.0], [0.0, 0.0, 20.0]], "atoms": ["Ga1 0.00 0.00 0.00", "O2 -1.67 -0.95 -0.17", "H -2.18 -1.02 0.65", "H 0.11 0.77 1.32", "O 1.32 -1.28 -0.25", "O -0.09 0.94 -1.61", "Ga -2.94 -0.89 -1.65", "O -4.38 -1.31 -0.11", "O -3.11 -2.87 -1.76", "O -3.15 1.05 -1.65", "O -1.76 -0.88 -3.15", "O -0.10 -3.00 -1.88", "Ga -0.12 -0.04 -3.19", "O 2.61 1.06 -1.64", "Ga -0.29 2.87 -1.57", "O -1.44 2.99 -0.10", "Ga 2.82 -0.90 -1.54", "Ga -1.60 -4.00 -1.61", "Ga 1.21 -3.10 -0.54", "O 1.21 3.30 -0.11"]}, "run_times": ["the ground state of a slab in VASP, in PBEsol and then r²SCAN and then HSE06, with its answer to a field (122 atoms): 2,404 s on 16 vCPUs (Intel Xeon).", "a core hole of a slab in VASP, in PBEsol and then r²SCAN and then HSE06, 2 runs (122 atoms): 1,455 to 1,594 s each on 16 vCPUs (Intel Xeon)."]}